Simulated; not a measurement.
{"formula": "KCaCrF6", "space_group": "P-31c", "property": "relaxed structure and formation energy", "method": {"name": "r²SCAN+U (U = 1 eV on Cr)", "program": "dft", "known_error": "On oxides and halides with a U in our tests, it missed measured formation enthalpies by 0.03 eV per atom and volumes by 1% on average. Its competing phases and elements may have used any of our builds. Put on one zero, their energies agreed within 0.13 meV per atom in nine of ten, but about one magnetic run in fifty ended in another state."}, "notes": ["A learned potential took the relaxation's first steps, and DFT finished it. No distortion of lower symmetry was looked for, except any that an order of spins or orbitals brings, so the crystal may be unstable against one.", "The hull is built from a list of measured and predicted phases of these elements, in the same method. Most of those were relaxed by a learned potential and then loosely by DFT, which in a few left the potential's cell as it was.", "The energies of the metals with a U, and of O₂, F₂ and Cl₂, each have a shift that is fitted to measured formation enthalpies.", "In our tests on fluorides of Cr and Co, the method favoured the metal's higher valence by about 0.2 eV per metal atom, which bears on the energy above the hull.", "The formation energy is relative to bcc K, fcc Ca, Cr's fitted energy and F₂'s fitted energy.", "Our list of phases has no other structure of this formula, so none was compared.", "In our tests on five chlorides and bromides, the gap in r²SCAN with a U was up to 1.5 eV too narrow. We have tested no fluoride, whose gap may be several eV too narrow.", "r²SCAN+U can choose the wrong magnetic order, or give one to a crystal that really has none."], "caution": "Some of these results are doubtful; see the notes after them.", "structure": {"cell": {"a": 5.657, "c": 10.753}, "sites": [["K", "2b", 0, 0, 0], ["Ca", "2c", "1/3", "2/3", 0.25], ["Cr", "2d", "2/3", "1/3", 0.25], ["F", "12i", 0.0443, 0.3929, 0.6503]], "relaxed_in": "r²SCAN+U (U = 1 eV on Cr)", "before_relaxation": {"source": "a calculated one from the Alexandria database", "space_group": "P-31c", "cell": {"a": 5.759, "c": 10.772}, "sites": [["K", "2b", 0, 0, 0], ["Ca", "2c", "1/3", "2/3", 0.25], ["Cr", "2d", "2/3", "1/3", 0.25], ["F", "12i", 0.042, 0.3928, 0.6494]]}}, "values": {"formation_energy_eV_per_atom": -3.457, "energy_above_hull_meV_per_atom": 37, "band_gap_eV": 4.29, "gap_is_direct": true, "least_direct_gap_eV": 4.29, "density_g_per_cm3": 2.73, "volume_Å3_per_atom": 16.56, "magnetic_order": "ferromagnetic", "kind_of_order_is_decided_in_this_method": false, "net_moment_μB_per_formula_unit": 3.0, "dimensions_of_bonding": 3, "is_polar": false, "nearest_neighbours_Å": {"Cr–F": 1.92, "Ca–F": 2.26, "K–F": 2.66}, "neighbours": {"K": "6 F at 2.66 Å [KF₆ octahedron, angles 87 to 93°]", "Ca": "6 F at 2.26 Å", "Cr": "6 F at 1.92 Å [CrF₆ octahedron, angles 85 to 92°]", "F": "1 Cr at 1.92 Å, 1 Ca at 2.26 Å and 1 K at 2.66 Å"}, "shortest_distances_of_other_pairs_Å": {"Ca–Cr": 3.27}, "lowest_mixture_of_other_formulas": [{"formula": "KCrF4", "space_group": "Pnma", "share_of_atoms": 0.667, "formation_energy_eV_per_atom": -3.113, "structure_is_from": "the Materials Project"}, {"formula": "CaF2", "space_group": "Fm-3m", "share_of_atoms": 0.333, "formation_energy_eV_per_atom": -4.259, "structure_is_from": "the Materials Project"}], "energy_above_that_mixture_meV_per_atom": 37}, "notes_on_the_results": {"notes": ["The lowest orders that were compared lie within 1 meV per magnetic atom of each other, so in this method the crystal would order only below about 10 K, if at all, unless other pairs of spins couple more strongly.", "Through its 6 F, Ca shares edges with 3 Cr. Through its 6 F, Cr shares edges with 3 Ca. That count leaves out K.", "The magnetic order is undecided, since the lowest states are too close to rank with confidence.", "Occupations of the d shells' natural orbitals, out of 1 for each spin, with U = 1 eV on Cr: Cr, majority 0.97 × 3, 0.24 × 2 and minority 0.20 × 2, 0.09 × 2, 0.08.", "The band gap is direct, at a point near k = (0.55, −0.11, 0.18). Both edges of the gap belong to the majority spin. The valence bands are as high at a point near k = (0.5, −0.25, 0.33), to within 0.01 eV. The conduction bands are as low at M, to within 0.01 eV. Here k is in the reciprocal axes of the conventional cell."]}, "run_times": {"relaxation_and_ground_state": ["The learned potential PET-OMat, first guess at the structure, which DFT may not use (18 atoms): 12 s on 4 vCPUs (AMD EPYC).", "r²SCAN+U single point, 4 runs (18 atoms): from 4 s (32 k-points, light settings) to 11 s (48 k-points, spin-polarised) on 4 vCPUs, summing to 34 s.", "r²SCAN+U single point, 6 runs (spin-polarised): from 7 s to 20 s (both of those: 36 atoms, 16 k-points, light settings) on 16 vCPUs, summing to 73 s.", "r²SCAN+U relaxation (18 atoms, 48 k-points, spin-polarised, 6 steps): 10 s on 16 vCPUs (AMD EPYC).", "r²SCAN+U single point with band energies, 2 runs (18 atoms, 196 k-points, spin-polarised): 11 s (bands at 54 k-points) and 20 s (bands at 37 k-points) on 16 vCPUs.", "Together these used 33 vCPU-minutes."]}}